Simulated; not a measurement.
{"formula": "Li4TiO4", "space_group": "Cmcm", "property": "Bader charges", "method": {"name": "r²SCAN, with Bader's analysis of the density", "program": "our DFT code", "known_error": "In our tests on over 100 crystals, our DFT code's and VASP's mean charges of an element differed by 0.01 e in the median, and by about 0.3 e at most, in perchlorates, where our DFT code's match a calculation with all the electrons."}, "notes": ["A Bader charge is not an oxidation state: in a salt it's usually smaller, and in an alloy it also counts how the atoms share the space.", "Our own script averages the atoms' charges, and gives any maximum of the density on a bond between two like atoms of a non-metal or metalloid to those atoms.", "The remaining notes are on the crystal's structure and ground state.", "In a wide-gap oxide of Ti, V, Nb, Ta, Mo or W, the gap in r²SCAN is typically 0 to 15% below the measured edge of absorption, by our tests."], "caution": "The crystal's structure or ground state is in some doubt; see the notes after the results.", "values": {"mean_charges_e": {"Li": 0.89, "Ti": 2.21, "O": -1.44}, "mean_basin_volumes_Å3": {"Li": 3.0, "Ti": 8.2, "O": 17.2}}, "structure": {"cell": {"a": 7.884, "b": 7.357, "c": 6.12}, "sites": [["Li", "8e", 0.1593, 0, 0], ["Li", "8g", 0.1456, 0.2682, 0.25], ["Ti", "4c", 0, 0.6589, 0.25], ["O", "8f", 0, 0.2031, 0.5016], ["O", "8g", 0.1982, 0.5308, 0.25]], "relaxed_in": "r²SCAN", "starting_structure": "a calculated one from the Materials Project"}, "ground_state": {"method": "r²SCAN", "program": "our DFT code", "energy_above_hull_meV_per_atom": 0, "magnetic_order": "none"}, "notes_on_the_results": {"notes": ["The remaining notes are on the crystal's structure and ground state.", "Learned potentials relaxed some other structures of this formula and put them higher, and DFT didn't calculate them, so one may still be lower."]}, "run_times": {"this_property": ["Our DFT code, r²SCAN single point with Bader charges (18 atoms, 200 k-points): 13 s on 4 vCPUs (AMD EPYC)."]}}